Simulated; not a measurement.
{"formula": "LaIr3P2", "space_group": "C2/m", "property": "core-level shift in X-ray photoemission", "of": {"line": "Ir 4f", "reference": "iridium, in space group 225"}, "method": {"name": "r²SCAN without spin–orbit coupling, with a core electron lifted to the Fermi level on one atom in a supercell of 54 atoms, and the valence electrons relaxed (ΔSCF). Our own script subtracts the reference crystal's result", "program": "VASP 6.6.1", "known_error": "In our tests on 43 lines of metals it missed the measured shifts by 0.3 eV on average, and Pd's and Pt's in intermetallics were about 0.6 too high."}, "notes": ["The sites of Ir are numbered as the structure lists them, and a value without a site is the mean over its atoms.", "A positive shift is a higher binding energy than the reference's. The initial-state part is from the level's depth in the ground state, and the screening part is positive where the hole is screened less well than in the reference. Satellites, vibrations and surfaces are left out.", "The level's depth is from the crystal's own cell, and the screening part from two runs of the supercell with the same settings, with the hole and without. There the hole's atom is a species of its own, and the others may have softer PAW files.", "The reference was calculated at its measured structure."], "values": {"binding_energy_from_the_fermi_level_eV": 60.49, "binding_energy_shift_eV": -0.31, "initial_state_part_eV": -0.56, "screening_part_eV": 0.25, "binding_energy_from_the_fermi_level_by_site_eV": {"Ir1": 60.63, "Ir2": 60.66, "Ir3": 60.57, "Ir4": 60.08, "Ir5": 60.58}, "binding_energy_shift_by_site_eV": {"Ir1": -0.17, "Ir2": -0.14, "Ir3": -0.23, "Ir4": -0.72, "Ir5": -0.22}, "initial_state_part_by_site_eV": {"Ir1": -0.44, "Ir2": -0.42, "Ir3": -0.51, "Ir4": -0.93, "Ir5": -0.45}, "screening_part_by_site_eV": {"Ir1": 0.27, "Ir2": 0.27, "Ir3": 0.28, "Ir4": 0.21, "Ir5": 0.23}, "counted_from": "the Fermi level", "reference_counted_from": "the Fermi level"}, "structure": {"cell": {"a": 16.052, "b": 3.949, "c": 9.805, "beta": 107.58}, "sites": [["La", "2a", 0, 0, 0], ["La", "4i", 0.1514, 0, 0.692], ["Ir", "2d", 0, 0.5, 0.5], ["Ir", "4i", 0.0475, 0, 0.3276], ["Ir", "4i", 0.2271, 0, 0.3972], ["Ir", "4i", 0.3263, 0, 0.0526], ["Ir", "4i", 0.364, 0, 0.7878], ["P", "4i", 0.2033, 0, 0.1356], ["P", "4i", 0.3641, 0, 0.5518], ["P", "4i", 0.4645, 0, 0.2256]], "relaxed_in": "r²SCAN", "starting_structure": "a calculated one from the Alexandria database"}, "ground_state": {"method": "r²SCAN", "program": "our DFT code", "energy_above_hull_meV_per_atom": 38, "magnetic_order": "none"}, "run_times": {"this_property": ["VASP, r²SCAN ground state with its core levels, 2 runs: 13 s (1 atom, 24×24×24 k-mesh) and 51 min (18 atoms, 375 k-points) on 16 vCPUs (AMD EPYC).", "VASP, r²SCAN ΔSCF core-level binding energy from a ground state and a core-hole run, 6 runs: from 4.0 min (27 atoms, 4×4×4 k-mesh) to 25 min (54 atoms, 30 k-points) on 16 vCPUs, summing to 96 min.", "Together these used 39 vCPU-hours.", "Its runs, timed or not, include those on its reference."]}}